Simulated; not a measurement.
{"formula": "Cr2MnRh6", "space_group": "C2/m", "property": "Bader charges", "method": {"name": "r²SCAN, with Bader's analysis of the density", "program": "our DFT code", "known_error": "In our tests on over 100 crystals, our DFT code's and VASP's mean charges of an element differed by 0.01 e in the median, and by about 0.3 e at most, in perchlorates, where our DFT code's match a calculation with all the electrons."}, "notes": ["Sites are numbered by element in the order of the structure's list, and are given only where an element's atoms differ by 0.05 e or more.", "A Bader charge is not an oxidation state: in a salt it's usually smaller, and in an alloy it also counts how the atoms share the space.", "Our own script averages the atoms' charges, and gives any maximum of the density on a bond between two like atoms of a non-metal or metalloid to those atoms.", "Electrons between the atoms, as in an electride, count as an atom's unless the density has a maximum there.", "The remaining notes are on the crystal's structure and ground state.", "r²SCAN puts the magnetic metals Cr, Fe and Co too low in energy beside many of their compounds, so one that has been made can seem unstable, most of all where that element is among its competing phases.", "r²SCAN can give a metal moments that are too large, or that the real one lacks, and can choose the wrong order."], "structure": {"cell": {"a": 8.373, "b": 3.82, "c": 8.01, "beta": 106.92}, "sites": [["Cr", "4i", 0.3256, 0, 0.7767], ["Mn", "2a", 0, 0, 0], ["Rh", "4i", 0.0026, 0, 0.3314], ["Rh", "4i", 0.3354, 0, 0.4476], ["Rh", "4i", 0.3367, 0, 0.1098]], "relaxed_in": "r²SCAN", "starting_structure": "a calculated one from the Alexandria database"}, "values": {"mean_charges_e": {"Cr": 0.92, "Mn": 0.71, "Rh": -0.42}, "charges_of_unlike_sites_e": {"Rh1": -0.39, "Rh2": -0.25, "Rh3": -0.63}, "mean_basin_volumes_Å3": {"Cr": 10.0, "Mn": 10.6, "Rh": 15.3}}, "ground_state": {"method": "r²SCAN", "program": "our DFT code", "energy_above_hull_meV_per_atom": 31, "magnetic_order": "antiferromagnetic"}, "run_times": {"this_property": ["Our DFT code, r²SCAN single point with Bader charges (18 atoms, 392 k-points, spin-polarised): 68 s on 16 vCPUs (AMD EPYC)."]}}